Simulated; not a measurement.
{"formula": "NaGe3P3", "space_group": "Pmc2_1", "property": "relaxed structure and ground state", "method": {"name": "vdW-DF-cx", "program": "VASP 6.6.1", "in_general": "The crystal is relaxed with density functional theory in VASP, a plane-wave PAW code, using vdW-DF-cx, a nonlocal van der Waals functional, with spin. DFT starts from a learned potential's guess (PET-MAD or PET-OMat) where that lies near the starting structure, and from the starting structure too where the guess goes far. A few collinear magnetic orders are tried wherever a moment survives, and the relaxation keeps the starting symmetry unless such an order lowers it. All this is at 0 K, for perfectly ordered crystals, without zero-point energy, spin–orbit coupling or a Hubbard U. VASP gives the energies, forces and stresses, and our own optimiser moves the atoms and the cell, with the stress corrected for the finite cutoff."}, "structure": {"cell": {"a": 3.624, "b": 8.369, "c": 10.326}, "sites": [["Na", "2a", 0, 0.1275, 0], ["Ge", "2a", 0, 0.2108, 0.281], ["Ge", "2a", 0, 0.4976, 0.8547], ["Ge", "2b", 0.5, 0.3154, 0.5882], ["P", "2a", 0, 0.2629, 0.7252], ["P", "2b", 0.5, 0.1306, 0.4197], ["P", "2b", 0.5, 0.4296, 0.9955]], "relaxed_in": "vdW-DF-cx", "starting_structure": "a measured one from the Crystallography Open Database", "before_relaxation": {"space_group": "Pmc2_1", "cell": {"a": 3.628, "b": 8.407, "c": 10.332}, "sites": [["Na", "2a", 0, 0.13, 0], ["Ge", "2a", 0, 0.2058, 0.277], ["Ge", "2a", 0, 0.4969, 0.8549], ["Ge", "2b", 0.5, 0.3148, 0.588], ["P", "2a", 0, 0.2654, 0.7242], ["P", "2b", 0.5, 0.1288, 0.423], ["P", "2b", 0.5, 0.4323, 0.9948]]}}, "values": {"volume_Å3_per_atom": 22.37, "density_g_per_cm3": 3.54, "formation_energy_eV_per_atom": -0.178, "band_gap_eV": 1.05, "least_direct_gap_eV": 1.41, "magnetic_order": "none"}, "measured": ["Measured at 93 K: a = 3.628 Å, b = 8.407 Å and c = 10.332 Å (Feng et al., Dalton Transactions, 2011; COD 7017702). The relaxed volume is 0.6% smaller. In the measured cell, the relaxed fractional coordinates put every atom within 0.06 Å of its measured place."], "notes_on_the_results": {"notes": ["Relaxed NaGe₃P₃: space group Pmc2_1, 14 atoms in the primitive cell, 22.37 Å³ per atom, 3.54 g/cm³", "Neighbours: Na has 5 P (2 at 2.94, 1 at 3.06 and 2 at 3.11 Å) and 1 Ge at 2.98 Å. Ge1 has 2 P at 2.41 Å, 1 Ge at 2.56 Å and 1 Na at 2.98 Å. Ge2 has 3 P (1 at 2.38 and 2 at 2.39 Å) and 1 Ge at 2.56 Å [GeP₃, with angles of 98 and 99°]. Ge3 has 4 P (1 at 2.33 and 3 at 2.34 Å) [GeP₄ tetrahedron, angles 101 to 115°]. P1 has 3 Ge (2 at 2.34 and 1 at 2.38 Å) and 1 Na at 3.06 Å. P2 and P3 have 3 Ge at 2.33 to 2.41 Å and 2 Na at 2.94 to 3.11 Å. The shortest Na–Na distance is 3.62 Å.", "Formation energy: −0.178 eV per atom, from bcc Na (space group Im-3m), Ge (space group Fd-3m) and black P (space group Cmce; measured enthalpies usually start from red P or else from white P, which lies higher).", "Magnetism: no moments survive from a start with parallel spins.", "Band gap (vdW-DF-cx): 1.05 eV, indirect, from the zone-boundary point k = (0, 0.5, 0) to the zone-boundary point k = (0.5, 0, 0). The least direct gap is 1.41 eV, at a point near k = (0, 0, 0.41). Here k is in the reciprocal axes of the conventional cell."]}, "run_times": {"this_calculation": ["VASP, vdW-DF-cx single point, 2 runs (14 atoms): 49 s (16 k-points, spin-polarised, light settings) and 62 s (72 k-points) on 16 vCPUs.", "The learned potential PET-OMat, finite-difference Hessian to precondition DFT's relaxation (14 atoms): 8 s on 4 vCPUs (AMD EPYC).", "VASP, vdW-DF-cx relaxation (14 atoms, 16 k-points, 4 steps): 1.9 min on 16 vCPUs (Intel Xeon).", "VASP, vdW-DF-cx single point with band energies (14 atoms, 32 k-points, bands at 102 k-points): 2.3 min on 16 vCPUs (AMD EPYC).", "Together these used 98 vCPU-minutes."]}}